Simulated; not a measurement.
{"formula": "C16H10O5", "space_group": "Pc", "property": "band gap", "method": {"name": "HSE06, without phonons or spin–orbit coupling, but for the values that name the coupling", "program": "dft", "known_error": "In our tests on crystals of molecules or rare-gas atoms, HSE06's gap was 2 to 4.6 eV narrower than our G₀W₀'s and 3.8 narrower than one measured band gap, though 0.3 above one edge of absorption."}, "notes": ["Coordinates of k are in the reciprocal axes of the conventional cell."], "values": {"band_gap_eV": 4.29, "gap_type": "indirect", "valence_top_at": "zone-boundary point k = (0.5, 0, 0)", "conduction_bottom_at": "zone-boundary point k = (0, 0.5, 0)", "least_direct_gap_eV": 4.62, "least_direct_gap_at": "zone-boundary point k = (0, 0.5, 0)", "band_gap_with_spin_orbit_eV": 4.29}, "structure": {"cell": {"a": 4.232, "b": 6.433, "c": 22.244, "beta": 99.68}, "sites": [["C", "2a", 0, -0.0032, 0], ["C", "2a", 0.032, 0.4364, 0.7693], ["C", "2a", 0.0485, 0.2658, 0.9258], ["C", "2a", 0.0986, 0.0635, 0.9467], ["C", "2a", 0.1787, 0.2883, 0.8678], ["C", "2a", 0.2592, 0.0503, 0.4031], ["C", "2a", 0.3676, 0.1393, 0.1738], ["C", "2a", 0.4494, 0.3246, 0.1482], ["C", "2a", 0.5012, 0.0864, 0.2336], ["C", "2a", 0.6725, 0.4508, 0.1839], ["C", "2a", 0.7188, 0.2159, 0.2694], ["C", "2a", 0.8036, 0.3975, 0.2431], ["C", "2a", 0.7973, 0.3457, 0.0105], ["C", "2a", 0.8144, 0.3513, 0.6694], ["C", "2a", 0.846, 0.1412, 0.0315], ["C", "2a", 0.8984, 0.4112, 0.9571], ["H", "2a", 0.0418, 0.1607, 0.5168], ["H", "2a", 0.1965, 0.0339, 0.1479], ["H", "2a", 0.2805, 0.5109, 0.281], ["H", "2a", 0.3793, 0.3968, 0.8705], ["H", "2a", 0.3427, 0.3695, 0.1023], ["H", "2a", 0.4302, 0.0569, 0.7526], ["H", "2a", 0.6799, 0.4565, 0.0362], ["H", "2a", 0.8145, 0.176, 0.3162], ["H", "2a", 0.7623, 0.0933, 0.0728], ["H", "2a", 0.8571, 0.4314, 0.4404], ["O", "2a", 0.0204, 0.2869, 0.7205], ["O", "2a", 0.303, 0.0841, 0.8575], ["O", "2a", 0.3449, 0.2292, 0.4028], ["O", "2a", 0.7798, 0.2528, 0.6227], ["O", "2a", 0.9332, 0.3449, 0.8203]], "relaxed_in": "r²SCAN+rVV10", "starting_structure": "a measured one from the Crystallography Open Database"}, "ground_state": {"method": "r²SCAN+rVV10", "program": "dft", "energy_above_hull_meV_per_atom": 245, "band_gap_eV": 3.51, "magnetic_order": "none"}, "notes_on_the_results": {"notes": ["Spin–orbit coupling doesn't change the gap in r²SCAN on this structure, and so is taken not to change HSE06's.", "The remaining notes are on the crystal's structure and ground state.", "Its volume ends 7% smaller than in the measured structure from which it began. The calculation leaves out thermal and zero-point expansion."]}, "run_times": {"this_property": ["HSE06 single point with band energies (62 atoms, 15 k-points, bands at 7 k-points): 1.8 min on 16 vCPUs (Intel Xeon).", "r²SCAN single point, 2 runs (62 atoms): 13 s (18 k-points) and 16 s (70 k-points) on 16 vCPUs.", "r²SCAN single point with band energies, 2 runs (62 atoms, 18 k-points): 32 s (bands at 16 k-points) and 44 s (bands at 55 k-points) on 16 vCPUs (Intel Xeon).", "r²SCAN+SOC single point with band energies (62 atoms, 18 k-points, with a search for the band edges over many further k-points): 94 s on 16 vCPUs (AMD EPYC).", "Together these used 82 vCPU-minutes.", "Of these, the runs added for a study of the band edges with spin–orbit coupling (methods run: r²SCAN, r²SCAN+SOC) used 53 vCPU-minutes.", "A calculation may also rest on runs that weren't added for it."]}}